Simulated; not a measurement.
{"formula": "InGaF4", "space_group": "Cmcm", "property": "effective masses", "method": {"name": "r²SCAN without spin–orbit coupling or phonons, as the bare bands' conductivity masses, averaged over each edge's carriers at 300 K", "program": "The DFT code and BoltzTraP2 26.3.1", "known_error": "In our tests against HSE06 with spin–orbit coupling, r²SCAN's mean masses were 8% off for the electrons of 12 semiconductors and 13% off for the holes of nine, which were mostly too light."}, "notes": ["A carrier's mass is the harmonic mean over directions.", "The distance to the next band is the least at one k-point, among the states within 0.1 eV of the edge.", "Coordinates of k are in the reciprocal axes of the conventional cell.", "The remaining notes are on the crystal's structure and ground state.", "The gap of a halide in r²SCAN is typically 25 to 35% too narrow, by our tests."], "structure": {"cell": {"a": 3.829, "b": 13.172, "c": 7.503}, "sites": [["In", "4c", 0, 0.2729, 0.25], ["Ga", "4a", 0, 0, 0], ["F", "4b", 0, 0.5, 0], ["F", "4c", 0, 0.0336, 0.25], ["F", "8f", 0, 0.1372, 0.5527]], "relaxed_in": "r²SCAN", "starting_structure": "a calculated one, made by putting other elements into a structure from the Materials Project or the Crystallography Open Database and relaxing it with the learned potential PET-OMat"}, "values": {"electron_mass_mₑ": 0.56, "electron_masses_by_direction_mₑ": {"along b": 0.42, "along a": 0.64, "along c": 0.71}, "electron_density_of_states_mass_mₑ": 0.57, "effective_density_of_conduction_states_at_300_K_per_cm3": 1.1e+19, "conduction_bottom_at": "zone-boundary point k = (0, 1, 0)", "distance_to_the_next_conduction_band_eV": 0.73, "hole_mass_mₑ": 2.0, "hole_masses_by_direction_mₑ": {"along a": 0.83, "along c": 5.4, "along b": 9.6}, "hole_density_of_states_mass_mₑ": 5.0, "effective_density_of_valence_states_at_300_K_per_cm3": 2.8e+20, "valence_top_at": "near k = (0.43, 0.03, 0)", "distance_to_the_next_valence_band_eV": 0.0}, "ground_state": {"method": "r²SCAN", "program": "dft", "energy_above_hull_meV_per_atom": 29, "magnetic_order": "none"}, "notes_on_the_results": {"notes": ["The remaining notes are on the crystal's structure and ground state.", "The crystal lies 29 meV per atom above another structure of this formula, one from OQMD in space group C2/c."]}, "run_times": {"this_property": ["r²SCAN single point with band energies, 2 runs (12 atoms, 48 k-points): 7 s (bands at 1 k-point) and 17 s (bands at 66 k-points) on 4 vCPUs (AMD EPYC).", "r²SCAN single point with band energies, 5 runs (12 atoms, 48 k-points): from 7 s (bands at 264 k-points) to 10 s (bands at 320 k-points) on 16 vCPUs (AMD EPYC), summing to 42 s.", "BoltzTraP2, band interpolation and Boltzmann transport (12 atoms, 4 bands, 781 irreducible k-points): 26 s on 4 vCPUs (AMD EPYC).", "Together these used 15 vCPU-minutes."]}}